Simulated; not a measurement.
{"formula": "Zr2Fe2Co15", "space_group": "R-3m", "property": "magnetic ground state among collinear orders", "method": {"name": "r²SCAN", "program": "dft", "known_error": "On metals of V to Ni other than oxides and halides in our tests, it told rightly whether a magnet has a net moment or is an antiferromagnet in 82 of 96, made strong magnets' net moments 14% too large on average, and gave moments to 13 of 22 that have no magnetic order. Its competing phases and elements may have used any of our builds. Put on one zero, their energies agreed within 0.13 meV per atom in nine of ten, but about one magnetic run in fifty ended in another state."}, "notes": ["The moments are spins alone, and a site's is that within a sphere whose radius is about 0.4 of its atom's shortest bond.", "A label such as Co1 counts that element's sites, in the structure's order.", "Moments that are too large can reverse the polarisation's sign, as they do in iron.", "r²SCAN puts the magnetic metals Cr, Fe and Co too low in energy beside many of their compounds, so one that has been made can seem unstable, most of all where that element is among its competing phases.", "In our tests r²SCAN made most magnetic metals' net moments too large, a few by over half. A weak moment can be several times too large, and even a large one may not be real."], "caution": "Some of these results are doubtful; see the notes after them.", "values": {"magnetic_order": "ferromagnetic", "kind_of_order_is_decided_in_this_method": true, "net_moment_μB_per_formula_unit": 29.17, "magnetisation_T": 1.47, "site_moments_μB": {"Zr": -0.49, "Fe": 2.91, "Co1": 1.85, "Co2": 1.84, "Co3": 1.78}, "spin_polarisation_at_fermi_level_percent": -51, "list_of_orders": [{"order": "parallel spins", "energy_meV_per_magnetic_atom": 0}, {"order": "spins opposed in none of the Co1–Co2 pairs at 2.34 Å, all of the Fe–Fe pairs at 2.39 Å, none of the Co1–Co3 pairs at 2.39 Å and half of the Co1–Fe pairs at 2.49 Å", "energy_meV_per_magnetic_atom": 90}, {"order": "Co opposed to Fe (spins opposed in none of the Co1–Co2 pairs at 2.34 Å, none of the Fe–Fe pairs at 2.39 Å, none of the Co1–Co3 pairs at 2.39 Å and all of the Co1–Fe pairs at 2.49 Å)", "energy_meV_per_magnetic_atom": 149}, {"order": "spins opposed in all of the Co1–Co2 pairs at 2.34 Å, none of the Fe–Fe pairs at 2.39 Å, none of the Co1–Co3 pairs at 2.39 Å and none of the Co1–Fe pairs at 2.49 Å", "energy_meV_per_magnetic_atom": 214}]}, "structure": {"cell": {"a": 8.172, "c": 11.972}, "sites": [["Zr", "6c", 0, 0, 0.3471], ["Fe", "6c", 0, 0, 0.0998], ["Co", "9d", 0.5, 0, 0.5], ["Co", "18f", 0.2917, 0, 0], ["Co", "18h", 0.1635, 0.8365, 0.4827]], "relaxed_in": "r²SCAN", "starting_structure": "a calculated one from the Alexandria database"}, "ground_state": {"method": "r²SCAN", "program": "dft", "energy_above_hull_meV_per_atom": 55}, "notes_on_the_results": {"notes": ["By their coarse meshes of k-points, the list's energies can be several meV off.", "The polarisation is averaged over about 0.1 eV, and is negative since it favours the minority spin.", "The opposed moments on Zr are too small to count in the order's name, and over 0.5 μB they would make it ferrimagnetic.", "This is the lowest state found from 15 collinear starts. The list's distances and energies, per Fe or Co atom, are from rougher runs with fewer k-points, on the structure relaxed from parallel spins. With the two compared states relaxed and with the full k-points, the best other state lies 87 meV per Fe or Co atom higher. The list leaves out further states, from +201 up."]}}